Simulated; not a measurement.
{"formula": "C12H15ClFN", "space_group": "P2_1", "property": "effective masses", "method": {"name": "r²SCAN+rVV10 without spin–orbit coupling or phonons, as the bare bands' conductivity masses, averaged over each edge's carriers at 300 K", "program": "The DFT code and BoltzTraP2 26.3.1"}, "notes": ["A carrier's mass is the harmonic mean over directions.", "The distance to the next band is the least at one k-point, among the states within 0.1 eV of the edge.", "A density-of-states mass gives the effective density of states at 300 K, and can lie under the conductivity mass where a band isn't parabolic.", "Values are capped at 50 mₑ. A heavier mass is only rough, and the interpolation's noise can make it far too light.", "Coordinates of k are in the reciprocal axes of the conventional cell.", "The remaining notes are on the crystal's structure and ground state.", "In a crystal of molecules, the gap in r²SCAN+rVV10 was typically 35 to 45% narrower than by G₀W₀ in our tests."], "caution": "The crystal's structure or ground state is in some doubt; see the notes after the results.", "values": {"electron_mass_mₑ": 3.6, "electron_masses_by_direction_mₑ": {"along a": 2.1, "along b": 3.1, "normal to the ab plane": 24}, "electron_density_of_states_mass_mₑ": 3.4, "effective_density_of_conduction_states_at_300_K_per_cm3": 1.6e+20, "conduction_bottom_at": "zone-boundary point k = (0.5, 0, −0.5)", "distance_to_the_next_conduction_band_eV": 0.26, "hole_mass_mₑ": 5.8, "hole_masses_by_direction_mₑ": {"along a": 3.4, "along b": 4.6, "normal to the ab plane": "over 50"}, "hole_density_of_states_mass_mₑ": 5.0, "effective_density_of_valence_states_at_300_K_per_cm3": 2.8e+20, "valence_top_at": "Γ", "distance_to_the_next_valence_band_eV": 0.11}, "structure": {"cell": {"a": 7.201, "b": 7.149, "c": 11.795, "beta": 106.41}, "sites": [["C", "2a", -0.0078, 0, 0.3156], ["C", "2a", 0.0967, 0.5904, 0.805], ["C", "2a", 0.1079, 0.5277, 0.4972], ["C", "2a", 0.1526, 0.4731, 0.6153], ["C", "2a", 0.1622, 0.7905, 0.7988], ["C", "2a", 0.2376, 0.4993, 0.431], ["C", "2a", 0.2258, 0.1866, 0.1619], ["C", "2a", 0.3317, 0.3887, 0.6664], ["C", "2a", 0.3338, 0.1727, 0.0757], ["C", "2a", 0.4136, 0.4161, 0.4851], ["C", "2a", 0.4638, 0.3602, 0.6021], ["C", "2a", 0.4229, 0.1629, 0.0036], ["H", "2a", 0.0309, 0.0932, 0.544], ["H", "2a", -0.0311, 0.1156, 0.0349], ["H", "2a", 0.0456, 0.8779, 0.7462], ["H", "2a", 0.0529, 0.8641, 0.3016], ["H", "2a", 0.0825, 0.9357, 0.1179], ["H", "2a", 0.1119, 0.0857, 0.3678], ["H", "2a", 0.2196, 0.5065, 0.8551], ["H", "2a", 0.2168, 0.8513, 0.8868], ["H", "2a", 0.2056, 0.5431, 0.3395], ["H", "2a", 0.2793, 0.7927, 0.757], ["H", "2a", 0.1897, 0.3328, 0.1725], ["H", "2a", 0.3717, 0.3426, 0.7578], ["H", "2a", 0.3105, 0.1316, 0.2473], ["H", "2a", 0.3984, 0.7941, 0.3575], ["H", "2a", 0.4895, 0.6537, 0.0562], ["N", "2a", 0.0426, 0.0761, 0.1214], ["Cl", "2a", 0.2017, 0.6748, 0.1321], ["F", "2a", 0.4593, 0.8889, 0.5786]], "relaxed_in": "r²SCAN+rVV10", "starting_structure": "a measured one from the Crystallography Open Database"}, "ground_state": {"method": "r²SCAN+rVV10", "program": "dft", "energy_above_hull_meV_per_atom": 219, "magnetic_order": "none"}, "notes_on_the_results": {"notes": ["Holes, whose edge lies at Γ: 3.35 mₑ along a, 4.64 along b and 160 normal to the ab plane, with a harmonic mean of 5.77. Their density-of-states mass, with all bands and valleys, is 5.03 mₑ. At the edge's own wavevector, the next band lies 0.29 eV lower. Among the states within 0.1 eV of the edge, that vertical distance falls to about 0.11 eV.", "The remaining notes are on the crystal's structure and ground state.", "The crystal's relaxation moved far from the starting structure.", "Its volume ends 8% smaller than in the measured structure from which it began. The calculation leaves out thermal and zero-point expansion."], "on_the_method": {"known_error": "We have no test on crystals of molecules or on bands as narrow as its electrons' and holes', whose masses depend strongly on the functional, and whose real carriers often hop as small polarons."}}, "run_times": {"this_property": ["r²SCAN+rVV10 single point with band energies, 5 runs (60 atoms, 24 k-points): from 18 s (bands at 32 k-points) to 1.7 min (bands at 320 k-points) on 16 vCPUs, summing to 4.1 min.", "BoltzTraP2, band interpolation and Boltzmann transport (60 atoms, 4 bands, 386 irreducible k-points): 4 s on 4 vCPUs (AMD EPYC).", "Together these used 66 vCPU-minutes."]}}